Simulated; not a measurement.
{"formula": "CrAsSe", "space_group": "P2_13", "property": "orbital make-up of the electronic states", "method": {"name": "r²SCAN, with Löwdin's projections of the states", "program": "our DFT code", "known_error": "In our tests on 61 crystals, our DFT code and VASP agreed within 0.05 eV on a centre and 1 point on a share nine times in ten, but another choice of orbitals often changes a share by 10 to 60% of itself, and typically moves a centre by 0.1 eV, or by 0.3 for an early metal's d and 0.7 for a metal's p."}, "notes": ["Our DFT code projects the states on free atoms' orbitals, made orthogonal by Löwdin's method, and our own script averages over energy, so counts and shares are approximate.", "A shell's centre is the mean energy of the middle 80% of its filled states, over all its element's atoms, and its marks are the means around their 10% and 90% points. Its count includes its share of the bonds, so a formally empty shell has one too.", "Energies are from the valence-band top, and states are counted down to −17 eV. A shell may have gaps between its marks, so its centre is a mean and needn't be a level. Weight in a distant band can pull a mark far out, and the centre too.", "The shares of the highest filled and the lowest empty state are means over any states that are degenerate with them. Those within 0.3 eV can differ, since a flatter band nearby can outweigh that state.", "The rest of the states lies in shells that aren't named, such as most elements' outer s, or in no orbital, as between the atoms. Most metals' empty p shells aren't projected on, so their neighbours' counts and shares take in part of that weight.", "These states are calculated without spin–orbit coupling, which would split Se 4p.", "The remaining notes are on the crystal's structure and ground state.", "r²SCAN can choose the wrong magnetic order, or give one to a crystal that really has none."], "caution": "The crystal's structure or ground state is in some doubt; see the notes after the results.", "values": {"filled_shells": {"Cr 3d": {"electrons_per_atom": 4.8, "centre_eV": -1.7, "lower_mark_eV": -4.2, "upper_mark_eV": -0.8}, "As 4s": {"electrons_per_atom": 1.7, "centre_eV": -10.09, "lower_mark_eV": -12.6, "upper_mark_eV": -6.6}, "As 4p": {"electrons_per_atom": 3.6, "centre_eV": -2.33, "lower_mark_eV": -5.8, "upper_mark_eV": -0.5}, "Se 4p": {"electrons_per_atom": 4.4, "centre_eV": -3.3, "lower_mark_eV": -5.9, "upper_mark_eV": -1.0}}, "shares_within_0.3_eV_of_the_valence_band_top_percent": {"As 4p": 47, "Se 4p": 30, "Cr 3d": 17, "the rest": 5}, "shares_within_0.3_eV_of_the_conduction_band_bottom_percent": {"Cr 3d": 62, "Se 4p": 12, "As 4p": 10, "As 4s": 8, "the rest": 8}, "shares_of_the_highest_filled_state_percent": {"As 4p": 41, "Se 4p": 39, "Cr 3d": 15, "the rest": 5}, "shares_of_the_lowest_empty_state_percent": {"Cr 3d": 72, "As 4s": 9, "As 4p": 7, "Se 4p": 3, "the rest": 8}, "other_spins_edge_below_the_valence_band_top_eV": 0.07, "other_spins_edge_above_the_conduction_band_bottom_eV": 0.39, "top_and_bottom_have_opposite_spins": false}, "structure": {"cell": {"a": 6.126}, "sites": [["Cr", "4a", 0.0024, 0.0024, 0.0024], ["As", "4a", 0.6161, 0.6161, 0.6161], ["Se", "4a", 0.3875, 0.3875, 0.3875]], "relaxed_in": "r²SCAN", "starting_structure": "a calculated one from the Alexandria database"}, "ground_state": {"method": "r²SCAN", "program": "our DFT code", "energy_above_hull_meV_per_atom": 39, "magnetic_order": "ferromagnetic"}, "notes_on_the_results": {"notes": ["The remaining notes are on the crystal's structure and ground state.", "Without a U, the gap in r²SCAN of a compound with moments on an open d shell can be several times too narrow."]}, "run_times": {"this_property": ["Our DFT code, r²SCAN single point with density of states (12 atoms, 4×4×4 k-mesh, 9×9×9 k-mesh for the density of states, spin-polarised): 37 s on 16 vCPUs (AMD EPYC)."]}}